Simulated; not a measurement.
{"formula": "Au3SnP7", "space_group": "P2_1/m", "property": "surface energy and band edges", "of": {"face": "(1 0 0)", "termination": "Au2Sn, with 2 P at 0.19 Å beneath it as cut"}, "method": {"name": "r²SCAN on a slab, with HSE06 for the band edges that are marked so", "program": "dft", "known_error": "In our tests on ten faces, ionisation energies were on average 0.4 eV off in HSE06 and 0.8 in r²SCAN, and up to 1.1 and 1.7 too low (MgO), and seven faces' affinities 0.3 and 0.4 eV off on average, and up to 0.9 and 1.2; the surface energy is untested."}, "notes": ["The band edges given are the crystal's own.", "The surface stress is rough: in our test on one face of a metal, it went from 0.8 to 1.9 N/m with the mesh and the thickness.", "The cut breaks 5.6 Au–P (2.43 Å) and 2.8 Sn–P (2.65 Å) bonds per nm², for the two new faces together.", "The slab is bare and stoichiometric. A learned potential (PET-OMat) chose its cut and starting positions, from which r²SCAN relaxed it, with its middle held. A reconstruction may have been missed.", "The values leave out spin–orbit coupling."], "caution": "Some of these results are doubtful; see the notes after them.", "values": {"surface_energy_J_per_m2": 0.6, "ionisation_energy_eV": 4.85, "electron_affinity_eV": 4.73, "ionisation_energy_hse06_eV": 4.98, "electron_affinity_hse06_eV": 4.52, "work_function_eV": 5.09, "gap_at_face_eV": 0.0, "tensile_surface_stress_averaged_over_directions_N_per_m": 0.3, "outer_atoms_move_out_from_slab_middle_A": {"Sn": 0.0, "Au": -0.46}}, "structure": {"cell": {"a": 6.331, "b": 11.06, "c": 6.449, "beta": 108.72}, "sites": [["Au", "2e", 0.0715, 0.25, 0.3157], ["Au", "4f", 0.3146, 0.6, 0.6881], ["Sn", "2e", 0.69, 0.25, 0.9585], ["P", "2e", 0.2635, 0.25, 0.7146], ["P", "4f", 0.1653, 0.0788, 0.8337], ["P", "4f", 0.2004, 0.5882, 0.2908], ["P", "4f", 0.2812, 0.0917, 0.195]], "relaxed_in": "r²SCAN", "starting_structure": "a calculated one from the Materials Project", "slab": {"atoms": 66, "thickness_A": 18.0, "surface_cell": {"a": 6.45, "b": 11.06, "gamma": 90.0}}}, "ground_state": {"method": "r²SCAN", "program": "dft", "energy_above_hull_meV_per_atom": 0, "magnetic_order": "none"}, "notes_on_the_results": {"notes": ["The face has states of its own at the Fermi level. Moments or a larger reconstruction could open a gap and lower the energy.", "In the slab's middle the Fermi level lies 0.2 eV under the crystal's gap. In a thick crystal, charge would pass between the face and the inside and bend the bands, so the ionisation energy and the affinity may be too low by about as much.", "HSE06 was run on a mesh that is coarse for a slab with no gap, so its band edges are less sure.", "The remaining notes are on the crystal's structure and ground state.", "In r²SCAN, a gap as narrow as this crystal's is often half the real one, or less."]}, "run_times": {"this_property": ["The learned potential PET-OMat, first guess at the structure, which DFT may not use (22 atoms): 13 s on 4 vCPUs (AMD EPYC).", "The learned potential PET-OMat, screening and relaxations of candidate slabs, 3 runs (at most 128 atoms): from 73 s (1 face) to 5.7 min (13 faces) on 16 vCPUs (AMD EPYC), summing to 8.5 min.", "r²SCAN relaxation in a fixed cell, 12 runs (cell with vacuum): from 31 s (44 atoms, 8 k-points, 6 steps) to 3.0 min (88 atoms, 20 k-points, 5 steps) on 16 vCPUs (AMD EPYC), summing to 14 min.", "r²SCAN single point, 19 runs: from 12 s (22 atoms, 100 k-points) to 4.5 min (88 atoms, 48 k-points, cell with vacuum) on 16 vCPUs (AMD EPYC), summing to 20 min.", "r²SCAN single point with band energies, 2 runs (cell with vacuum): 97 s (66 atoms, 45 k-points, bands at 14 k-points) and 6.3 min (88 atoms, 48 k-points, bands at 17 k-points) on 16 vCPUs (AMD EPYC).", "r²SCAN single point with band energies, 2 runs (22 atoms, bands at 1 k-point): 22 s (48 k-points) and 25 s (40 k-points) on 4 vCPUs (AMD EPYC).", "HSE06 single point with band energies, 3 runs (22 atoms, 40 k-points): from 41 s (bands at 4 k-points) to 44 s (bands at 9 k-points) on 32 vCPUs (AMD EPYC), summing to 2.1 min.", "HSE06 single point, 4 runs (cell with vacuum): from 78 s (22 atoms, 16 k-points) to 3.9 min (44 atoms, 8 k-points) on 16 vCPUs (AMD EPYC), summing to 10 min.", "Together these used 17 vCPU-hours.", "These runs were for 4 cuts of its faces together."]}}